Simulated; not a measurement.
{"formula": "Ti4Rh4Pt5", "space_group": "I4/m", "property": "relaxed structure and formation energy", "method": {"name": "r²SCAN", "program": "our DFT code", "known_error": "On alloys and other crystals with few anions or none in our tests, it missed measured formation enthalpies by 0.05 eV per atom and volumes by 1.5% on average. Its competing phases and elements may have used any of our builds. Put on one zero, their energies agreed within 0.13 meV per atom in nine of ten, but about one magnetic run in fifty ended in another state."}, "notes": ["A learned potential took the relaxation's first steps, and DFT finished it. No distortion of lower symmetry was looked for, except any that an order of spins or orbitals brings, so the crystal may be unstable against one.", "The values with spin–orbit coupling rest on a further run, with no atom moved. All the others leave it out. In our tests on six compounds, our DFT code and VASP differed by 0.01 eV per atom on average in the coupling's effect on the formation energy.", "The hull is built from a list of measured and predicted phases of these elements, in the same method. Most of those were relaxed by a learned potential and then loosely by DFT, which in a few left the potential's cell as it was.", "In our tests the cohesive energies of 22 transition metals missed by 0.4 eV per atom on average, and a compound carries its elements' errors in proportion.", "The states at the Fermi level are averaged over about 0.1 eV.", "A label such as Pt1 counts that element's sites, in the structure's order.", "The formation energy is relative to ω-Ti (lower in r²SCAN than its usual form), fcc Rh and fcc Pt.", "Our list of phases has no other structure of this formula, so none was compared."], "structure": {"cell": {"a": 9.931, "c": 3.909}, "sites": [["Ti", "8h", 0.1306, 0.2419, 0], ["Rh", "8h", 0.0907, 0.6175, 0], ["Pt", "2a", 0, 0, 0], ["Pt", "8h", 0.3083, 0.4433, 0]], "relaxed_in": "r²SCAN", "before_relaxation": {"source": "a calculated one from the Alexandria database", "space_group": "I4/m", "cell": {"a": 9.997, "c": 3.939}, "sites": [["Ti", "8h", 0.1314, 0.2408, 0], ["Rh", "8h", 0.0913, 0.6179, 0], ["Pt", "2a", 0, 0, 0], ["Pt", "8h", 0.3083, 0.4438, 0]]}}, "values": {"formation_energy_eV_per_atom": -0.834, "energy_above_hull_meV_per_atom": 70, "cohesive_energy_eV_per_atom": 6.13, "band_gap_eV": 0.0, "states_at_fermi_level_per_eV_per_atom": 0.52, "unenhanced_sommerfeld_coefficient_mJ_per_K2_per_mol_of_atoms": 1.22, "density_g_per_cm3": 13.6, "volume_Å3_per_atom": 14.83, "magnetic_order": "none", "formation_energy_with_spin_orbit_eV_per_atom": -0.823, "band_gap_with_spin_orbit_eV": 0.0, "states_at_fermi_level_with_spin_orbit_per_eV_per_atom": 0.53, "dimensions_of_bonding": 3, "is_polar": false, "nearest_neighbours_Å": {"Ti–Rh": 2.57, "Ti–Pt": 2.67}, "neighbours": {"Ti": "4 Rh (2 at 2.57, 1 at 2.60 and 1 at 2.92 Å), 6 Pt at 2.67 to 2.75 Å and 2 Ti at 3.08 Å [cuboctahedron]", "Rh": "4 Ti (2 at 2.57, 1 at 2.60 and 1 at 2.92 Å), 3 Pt (2 at 2.74 and 1 at 2.77 Å) and 5 Rh (4 at 2.86 and 1 at 2.95 Å) [cuboctahedron]", "Pt1": "4 Ti at 2.73 Å and 8 Pt at 2.79 Å [cuboctahedron]", "Pt2": "5 Ti (1 at 2.67, 2 at 2.74 and 2 at 2.75 Å), 3 Rh (2 at 2.74 and 1 at 2.77 Å) and 4 Pt (2 at 2.79 and 2 at 2.81 Å) [cuboctahedron]"}, "lowest_mixture_of_other_formulas": [{"formula": "Ti2Rh3Pt3", "space_group": "Pmmm", "share_of_atoms": 0.538, "formation_energy_eV_per_atom": -0.861, "structure_is_from": "Alexandria"}, {"formula": "Ti3Pt5", "space_group": "Ibam", "share_of_atoms": 0.292, "formation_energy_eV_per_atom": -1.021, "structure_is_from": "the Materials Project"}, {"formula": "Ti3Rh5", "space_group": "Pbam", "share_of_atoms": 0.169, "formation_energy_eV_per_atom": -0.838, "structure_is_from": "the Materials Project"}], "energy_above_that_mixture_meV_per_atom": 70}, "notes_on_the_results": {"notes": ["No lower state came from starting with parallel or opposed spins."]}, "run_times": {"relaxation_and_ground_state": ["The learned potential PET-MAD, first guess at the structure, which DFT may not use (13 atoms): 10 s on 4 vCPUs (AMD EPYC).", "Our DFT code, r²SCAN single point, 6 runs (13 atoms): from 10 s (160 k-points, light settings) to 26 s (160 k-points, spin-polarised, light settings) on 4 vCPUs (Intel Xeon), summing to 1.9 min.", "Our DFT code, r²SCAN single point, 6 runs: from 12 s (13 atoms, 160 k-points, spin-polarised, light settings) to 63 s (26 atoms, 96 k-points, spin-polarised, light settings) on 16 vCPUs (Intel Xeon), summing to 2.6 min.", "Our DFT code, r²SCAN relaxation (13 atoms, 192 k-points, 6 steps): 18 s on 16 vCPUs (Intel Xeon).", "Our DFT code, r²SCAN single point with band energies (13 atoms, 320 k-points, bands at 166 k-points): 15 s on 16 vCPUs (Intel Xeon).", "Our DFT code, r²SCAN single point with density of states (13 atoms, 162 k-points, 1,296-point k-mesh for the density of states): 12 s on 16 vCPUs (Intel Xeon).", "Our DFT code, r²SCAN+SOC single point with density of states (13 atoms, 162 k-points, 1,296-point k-mesh for the density of states): 58 s on 16 vCPUs (AMD EPYC).", "Together these used 77 vCPU-minutes."]}}